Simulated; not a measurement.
{"formula": "RbReCl6", "space_group": "C2/c", "property": "band gap", "method": {"name": "HSE06, without phonons or spin–orbit coupling", "program": "dft", "known_error": "In our one test on a magnet of a 4d or 5d metal HSE06's gap was about 2 eV wider than the measured one, and in 44 magnetic insulators of 3d metals it missed by 0.7 eV on average."}, "notes": ["The least direct gap is taken within one spin.", "HSE06's band edges were sought on its k-mesh, at points where the ground state's bands lie at or near their edges, and where its own levels pointed to a narrower gap. So a place that symmetry doesn't fix is usually taken from those bands, and is only rough.", "HSE06 with spin–orbit coupling isn't set up here for magnets.", "Spin–orbit coupling, which is left out, may change this gap.", "Coordinates of k are in the reciprocal axes of the conventional cell.", "The remaining notes are on the crystal's structure and ground state.", "Without a U, r²SCAN+rVV10 can turn an insulating oxide or halide with moments into a metal.", "The magnetic orders were compared without spin–orbit coupling, which is strong on Re, and can change which is lowest.", "r²SCAN+rVV10 can give a metal moments that are too large, or that the real one lacks, and can choose the wrong order."], "structure": {"cell": {"a": 11.541, "b": 6.069, "c": 11.862, "beta": 101.61}, "sites": [["Rb", "4e", 0, 0.0983, 0.25], ["Re", "4c", 0.25, 0.25, 0], ["Cl", "8f", 0.0763, 0.3973, 0.8956], ["Cl", "8f", 0.1479, 0.0624, 0.5358], ["Cl", "8f", 0.2125, 0.4147, 0.1659]], "relaxed_in": "r²SCAN+rVV10", "starting_structure": "a calculated one from the Alexandria database"}, "values": {"band_gap_eV": 0.76, "gap_type": "indirect", "valence_top_at": "near k = (0.8, 0.4, 0.2)", "conduction_bottom_at": "Γ", "least_direct_gap_eV": 0.99, "least_direct_gap_at": "Γ", "band_gap_with_spin_orbit_eV": null}, "ground_state": {"method": "r²SCAN+rVV10", "program": "dft", "energy_above_hull_meV_per_atom": 1, "band_gap_eV": 0.0, "band_gap_with_spin_orbit_eV": 0.0, "magnetic_order": "ferromagnetic"}, "notes_on_the_results": {"notes": ["Both edges belong to the majority spin.", "The structure was relaxed as a metal's, since r²SCAN+rVV10 leaves it no gap."]}, "run_times": {"this_property": ["HSE06 single point with band energies, 3 runs (16 atoms, 50 k-points, spin-polarised): from 62 s to 74 s (both of those: bands at 9 k-points) on 32 vCPUs (Intel Xeon), summing to 3.3 min.", "PBEsol+U single point, 6 runs (16 atoms, 9 k-points, spin-polarised): 5 to 10 s each on 4 vCPUs (Intel Xeon), summing to 48 s.", "PBEsol+U search for the lowest filling of the orbitals (16 atoms, 9 k-points, spin-polarised, light settings): 1.9 min on 4 vCPUs (Intel Xeon).", "Together these used 1.9 vCPU-hours."]}}